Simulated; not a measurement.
{"formula": "AlGeF5", "space_group": "Immm", "property": "orbital make-up of the electronic states", "method": {"name": "r²SCAN, with Löwdin's projections of the states", "program": "our DFT code", "known_error": "In our tests on 61 crystals, our DFT code and VASP agreed within 0.05 eV on a centre and 1 point on a share nine times in ten, but another choice of orbitals often changes a share by 10 to 60% of itself, and typically moves a centre by 0.1 eV, or by 0.3 for an early metal's d and 0.7 for a metal's p."}, "notes": ["Our DFT code projects the states on free atoms' orbitals, made orthogonal by Löwdin's method, and our own script averages over energy, so counts and shares are approximate.", "A shell's centre is the mean energy of the middle 80% of its filled states, over all its element's atoms, and its marks are the means around their 10% and 90% points. Its count includes its share of the bonds, so a formally empty shell has one too.", "What a shell has below the lowest energy that is counted, as in the 2s bands of N, O and F, is left out, so its count can be short.", "Energies are from the valence-band top, and states are counted down to −12 eV, or −17 for Ge 4s. A shell may have gaps between its marks, so its centre is a mean and needn't be a level. Weight in a distant band can pull a mark far out, and the centre too.", "The shares of the highest filled and the lowest empty state are means over any states that are degenerate with them. Those within 0.3 eV can differ, since a flatter band nearby can outweigh that state.", "The rest of the states lies in shells that aren't named, such as most elements' outer s, or in no orbital, as between the atoms.", "The remaining notes are on the crystal's structure and ground state.", "The gap of a halide in r²SCAN is typically 25 to 35% too narrow, by our tests."], "values": {"filled_shells": {"Al 3p": {"electrons_per_atom": 0.5, "centre_eV": -5.17, "lower_mark_eV": -6.7, "upper_mark_eV": -2.7}, "Ge 4s": {"electrons_per_atom": 1.9, "centre_eV": -4.02, "lower_mark_eV": -8.0, "upper_mark_eV": -0.1}, "Ge 4p": {"electrons_per_atom": 0.7, "centre_eV": -4.92, "lower_mark_eV": -6.1, "upper_mark_eV": -3.4}, "F 2p": {"electrons_per_atom": 5.6, "centre_eV": -3.87, "lower_mark_eV": -6.3, "upper_mark_eV": -2.3}}, "shares_within_0.3_eV_of_the_valence_band_top_percent": {"F 2p": 50, "Ge 4s": 46, "Al 3p": 1, "the rest": 3}, "shares_within_0.3_eV_of_the_conduction_band_bottom_percent": {"Ge 4p": 85, "F 2p": 5, "the rest": 10}, "shares_of_the_highest_filled_state_percent": {"F 2p": 51, "Ge 4s": 46, "the rest": 2}, "shares_of_the_lowest_empty_state_percent": {"Ge 4p": 85, "F 2p": 4, "the rest": 11}}, "structure": {"cell": {"a": 3.664, "b": 6.493, "c": 7.826}, "sites": [["Al", "2a", 0, 0, 0], ["Ge", "2c", 0.5, 0.5, 0], ["F", "2b", 0, 0.5, 0.5], ["F", "4g", 0, 0.2807, 0], ["F", "4i", 0, 0, 0.2274]], "relaxed_in": "r²SCAN", "starting_structure": "a calculated one from the Alexandria database"}, "ground_state": {"method": "r²SCAN", "program": "our DFT code", "energy_above_hull_meV_per_atom": 133, "magnetic_order": "none"}, "run_times": {"this_property": ["Our DFT code, r²SCAN single point with density of states (7 atoms, 8×8×8 k-mesh, 17×17×17 k-mesh for the density of states): 13 s on 16 vCPUs (AMD EPYC)."]}}